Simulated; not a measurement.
{"formula": "V6AuGe", "space_group": "Pm-3", "property": "altermagnetism and spin splitting", "method": {"name": "r²SCAN", "program": "dft", "known_error": "Its classing of a given order agreed with a second analysis for all 137 antiferromagnets in our tests, so it is as sure as the calculated order and structure."}, "notes": ["The values leave out spin–orbit coupling.", "The remaining notes are on the crystal's structure and ground state.", "r²SCAN can give a metal moments that are too large, or that the real one lacks, and can choose the wrong order."], "caution": "The crystal's structure or ground state is in some doubt; see the notes after the results.", "values": {"is_altermagnet": false, "largest_spin_moment_within_a_sphere_μB": 1.1}, "structure": {"cell": {"a": 4.839}, "sites": [["V", "6f", 0.2536, 0, 0.5], ["Au", "1a", 0, 0, 0], ["Ge", "1b", 0.5, 0.5, 0.5]], "relaxed_in": "r²SCAN", "starting_structure": "a calculated one, made by putting other elements into a structure from the Materials Project or the Crystallography Open Database and relaxing it with the learned potential PET-OMat"}, "ground_state": {"method": "r²SCAN", "program": "dft", "energy_above_hull_meV_per_atom": 17, "magnetic_order": "antiferromagnetic"}, "notes_on_the_results": {"notes": ["In the calculated order, spins are opposed in all of the V–V pairs at 2.38 Å and in all at 2.45 Å. The real crystal's pattern can be another.", "It isn't an altermagnet, since an inversion takes one spin's atoms to the other's, which makes the two spins' bands the same at every k-point. None of the orders that were searched is one.", "The remaining notes are on the crystal's structure and ground state.", "In its magnetic order, a distortion strains the crystal by up to 1.0% and shifts atoms by up to 0.04 Å, which is averaged out in the structure that is given."]}}